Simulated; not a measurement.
{"material": "Ni(111) on Nb₂C(01−12) (anti-CdI₂ structure)", "family": "metal films on ceramics with which they would react", "design": {"metal": "Ni(111)", "substrate": "Nb2C(01-12)"}, "interface": "Ni(111) on Nb₂C(01−12) (anti-CdI₂ structure)", "metal_structure": "fcc", "model": "A clean film on a clean face, at 0 K. It is strained to a common cell with at least six of its atoms to a layer, and never to a smaller one or a multiple of that, even where the two lattices match, so it usually meets the face at many different sites. The work of adhesion is the work to part them, or twice the metal's surface energy if that is less. The contact angle follows from it by the Young–Dupré equation.", "method": "r²SCAN+rVV10 with PAW at 450 eV, in the DFT code. The learned potential PET-MAD searched for the face's reconstruction and the film's placing, and DFT relaxed the lowest that it found, with the ceramic's lower half held and the film's outer layers rigid. There is no dipole correction. Each material's crystal and surface energy, and an insulator's band edges, were calculated once beforehand, and aren't among this design's timed runs.", "check_against_measurements": {"summary": "This method failed its check. On 45 pairs that would react, changes in the work of adhesion were 1.3 J/m² from those of liquid drops, mostly read at second hand, where 0.45 was allowed and predicting none gives 0.94. Under half of the large changes had the right sign. The drops' works were divided by 0.78, for temperature. A real drop lies on the products of its reaction, while this film lies on the unreacted crystal. The angle was not scored, and the height and any barrier are unchecked.", "properties": {}}, "warnings": ["The pair was screened for reactions by a potential with no spin, which can miss this metal's."], "caution": "Some of these results are doubtful; see the notes after them.", "work_of_adhesion_J_per_m2": 3.86, "work_to_part_J_per_m2": 3.86, "work_to_part_before_sides_relax_J_per_m2": 4.7, "work_to_part_by_PET_MAD_J_per_m2": 3.67, "given_back_as_sides_relax_J_per_m2": {"film": 0.73, "ceramic": 0.11}, "contact_angle_degrees": 56, "metal_surface_energy_J_per_m2": 2.47, "ceramic_surface_energy_mean_of_both_faces_J_per_m2": 2.98, "first_layer_above_highest_ceramic_atom_angstrom": 1.79, "first_layer_to_nearest_ceramic_atom": {"Ni–Nb": {"least_angstrom": 2.28, "mean_angstrom": 2.54, "film_atoms": 18, "film_atoms_near_the_least": 15, "near_means_within_angstrom": 0.35}, "Ni–C": {"least_angstrom": 2.07, "mean_angstrom": 3.06, "film_atoms": 18, "film_atoms_near_the_least": 4, "near_means_within_angstrom": 0.35}}, "in_the_top_angstrom_of_a_cell_of_the_bare_face": "2 Nb and 1 C", "area_angstrom2": 92.0, "film_principal_strains": [-0.0002, -0.0179], "angle_as_laid_between_film_shortest_in_plane_bond_and_face_shortest_repeat_degrees": 30.4, "k_mesh": [4, 2, 1], "crystals": ["Nb₂C is indexed in P-3m1, with a = 3.127 Å, c = 4.972 Å, as DFT relaxed it. It started from the Materials Project's entry mp-2318, which PET-MAD relaxed first."], "structure_relaxed_by_PET_MAD": {"cell_angstrom": [[-0.0, 7.352, 0.0], [-12.508, 0.0, 0.0], [0.0, 0.0, 26.693]], "elements": ["Nb", "Nb", "Nb", "Nb", "C", "C", "C", "C", "Nb", "Nb", "Nb", "Nb", "Nb", "Nb", "Nb", "Nb", "C", "C", "C", "C", "Nb", "Nb", "Nb", "Nb", "Nb", "Nb", "Nb", "Nb", "C", "C", "C", "C", "Nb", "Nb", "Nb", "Nb", "Nb", "Nb", "Nb", "Nb", "C", "C", "C", "C", "Nb", "Nb", "Nb", "Nb", "Nb", "Nb", "Nb", "Nb", "C", "C", "C", "C", "Nb", "Nb", "Nb", "Nb", "Ni", "Ni", "Ni", "Ni", "Ni", "Ni", "Ni", "Ni", "Ni", "Ni", "Ni", "Ni", "Ni", "Ni", "Ni", "Ni", "Ni", "Ni", "Ni", "Ni", "Ni", "Ni", "Ni", "Ni", "Ni", "Ni", "Ni", "Ni", "Ni", "Ni", "Ni", "Ni", "Ni", "Ni", "Ni", "Ni", "Ni", "Ni", "Ni", "Ni", "Ni", "Ni", "Ni", "Ni", "Ni", "Ni", "Ni", "Ni", "Ni", "Ni", "Ni", "Ni", "Ni", "Ni", "Ni", "Ni", "Ni", "Ni", "Ni", "Ni", "Ni", "Ni", "Ni", "Ni", "Ni", "Ni", "Ni", "Ni", "Ni", "Ni", "Ni", "Ni"], "positions_angstrom": [[-7.816, 5.429, 5.5], [-4.689, 5.429, 5.5], [-1.562, 5.429, 5.5], [-10.943, 5.429, 5.5], [-9.379, 3.944, 5.636], [-6.252, 3.944, 5.636], [-3.125, 3.944, 5.636], [-12.506, 3.944, 5.636], [-7.815, 2.507, 6.082], [-4.688, 2.507, 6.082], [-1.561, 2.507, 6.082], [-10.942, 2.507, 6.082], [-9.38, 0.142, 7.195], [-6.253, 0.142, 7.195], [-3.126, 0.142, 7.195], [-12.507, 0.142, 7.195], [-7.817, 5.982, 7.532], [-4.69, 5.982, 7.532], [-1.563, 5.982, 7.532], [-10.944, 5.982, 7.532], [-9.38, 4.488, 7.851], [-6.254, 4.488, 7.851], [-3.127, 4.488, 7.851], [-12.507, 4.488, 7.851], [-7.817, 2.136, 9.018], [-4.69, 2.136, 9.018], [-1.563, 2.136, 9.018], [-10.944, 2.136, 9.018], [-9.381, 0.628, 9.327], [-6.254, 0.628, 9.327], [-3.127, 0.628, 9.327], [-0.0, 0.628, 9.327], [-7.816, 6.467, 9.657], [-4.685, 6.472, 9.642], [-1.562, 6.474, 9.651], [-10.946, 6.472, 9.644], [-9.375, 4.132, 10.84], [-6.261, 4.131, 10.84], [-3.117, 4.15, 10.865], [-12.517, 4.151, 10.868], [-7.818, 2.603, 11.155], [-4.693, 2.614, 11.104], [-1.562, 2.62, 11.146], [-10.942, 2.616, 11.11], [-9.375, 1.093, 11.473], [-6.26, 1.093, 11.472], [-3.13, 1.099, 11.467], [-12.502, 1.099, 11.468], [-7.815, 6.186, 12.882], [-4.713, 6.125, 12.741], [-1.56, 6.14, 12.951], [-10.918, 6.126, 12.752], [-9.359, 4.633, 13.007], [-6.271, 4.633, 13.013], [-3.131, 4.66, 13.088], [-12.502, 4.66, 13.085], [-7.818, 3.137, 13.261], [-4.667, 3.093, 13.182], [-1.565, 3.051, 13.277], [-10.964, 3.092, 13.193], [-1.536, 9.239, 15.368], [-12.111, 8.158, 14.142], [-5.702, 9.32, 15.126], [-3.521, 8.148, 14.151], [-1.584, 6.959, 15.268], [-12.049, 5.655, 14.976], [-9.889, 9.313, 15.115], [-7.799, 8.137, 14.906], [-5.688, 6.964, 14.956], [-3.578, 5.631, 14.959], [-1.545, 11.836, 15.324], [-12.059, 10.506, 15.317], [-9.934, 6.971, 14.981], [-7.808, 5.732, 15.286], [-5.797, 11.839, 15.013], [-3.561, 10.488, 15.301], [-9.816, 11.848, 15.003], [-7.806, 10.514, 15.53], [-2.195, 10.573, 17.273], [-12.618, 9.314, 17.248], [-6.311, 10.584, 17.232], [-4.297, 9.31, 17.18], [-2.253, 8.106, 17.264], [-12.623, 6.902, 17.122], [-10.519, 10.585, 17.153], [-8.502, 9.285, 17.268], [-6.407, 8.11, 17.124], [-4.294, 6.909, 17.01], [-2.242, 5.696, 17.228], [-12.616, 11.831, 17.223], [-10.59, 8.115, 17.12], [-8.497, 6.93, 17.167], [-6.354, 5.692, 17.159], [-4.291, 11.83, 17.132], [-10.559, 5.688, 17.054], [-8.487, 11.848, 17.261], [-2.887, 11.8, 19.192], [-0.802, 10.575, 19.192], [-7.056, 11.8, 19.192], [-4.971, 10.575, 19.192], [-2.887, 9.35, 19.192], [-0.802, 8.124, 19.192], [-11.225, 11.8, 19.192], [-9.141, 10.575, 19.192], [-7.056, 9.35, 19.192], [-4.971, 8.124, 19.192], [-2.887, 6.899, 19.192], [-0.802, 5.674, 19.192], [-11.225, 9.35, 19.192], [-9.141, 8.124, 19.192], [-7.056, 6.899, 19.192], [-4.971, 5.674, 19.192], [-11.225, 6.899, 19.192], [-9.141, 5.674, 19.192], [-1.497, 9.35, 21.193], [-11.92, 8.124, 21.193], [-5.666, 9.35, 21.193], [-3.582, 8.124, 21.193], [-1.497, 6.899, 21.193], [-11.92, 5.674, 21.193], [-9.836, 9.35, 21.193], [-7.751, 8.124, 21.193], [-5.666, 6.899, 21.193], [-3.582, 5.674, 21.193], [-1.497, 11.8, 21.193], [-11.92, 10.575, 21.193], [-9.836, 6.899, 21.193], [-7.751, 5.674, 21.193], [-5.666, 11.8, 21.193], [-3.582, 10.575, 21.193], [-9.836, 11.8, 21.193], [-7.751, 10.575, 21.193]]}, "structure_relaxed_by_DFT": {"cell_angstrom": [[-0.0, 7.352, 0.0], [-12.508, 0.0, 0.0], [0.0, 0.0, 26.693]], "elements": ["Nb", "Nb", "Nb", "Nb", "C", "C", "C", "C", "Nb", "Nb", "Nb", "Nb", "Nb", "Nb", "Nb", "Nb", "C", "C", "C", "C", "Nb", "Nb", "Nb", "Nb", "Nb", "Nb", "Nb", "Nb", "C", "C", "C", "C", "Nb", "Nb", "Nb", "Nb", "Nb", "Nb", "Nb", "Nb", "C", "C", "C", "C", "Nb", "Nb", "Nb", "Nb", "Nb", "Nb", "Nb", "Nb", "C", "C", "C", "C", "Nb", "Nb", "Nb", "Nb", "Ni", "Ni", "Ni", "Ni", "Ni", "Ni", "Ni", "Ni", "Ni", "Ni", "Ni", "Ni", "Ni", "Ni", "Ni", "Ni", "Ni", "Ni", "Ni", "Ni", "Ni", "Ni", "Ni", "Ni", "Ni", "Ni", "Ni", "Ni", "Ni", "Ni", "Ni", "Ni", "Ni", "Ni", "Ni", "Ni", "Ni", "Ni", "Ni", "Ni", "Ni", "Ni", "Ni", "Ni", "Ni", "Ni", "Ni", "Ni", "Ni", "Ni", "Ni", "Ni", "Ni", "Ni", "Ni", "Ni", "Ni", "Ni", "Ni", "Ni", "Ni", "Ni", "Ni", "Ni", "Ni", "Ni", "Ni", "Ni", "Ni", "Ni", "Ni", "Ni"], "positions_angstrom": [[-7.816, 5.429, 5.5], [-4.689, 5.429, 5.5], [-1.562, 5.429, 5.5], [-10.943, 5.429, 5.5], [-9.379, 3.944, 5.636], [-6.252, 3.944, 5.636], [-3.125, 3.944, 5.636], [-12.506, 3.944, 5.636], [-7.815, 2.507, 6.082], [-4.688, 2.507, 6.082], [-1.561, 2.507, 6.082], [-10.942, 2.507, 6.082], [-9.38, 0.142, 7.195], [-6.253, 0.142, 7.195], [-3.126, 0.142, 7.195], [-12.507, 0.142, 7.195], [-7.817, 5.982, 7.532], [-4.69, 5.982, 7.532], [-1.563, 5.982, 7.532], [-10.944, 5.982, 7.532], [-9.38, 4.488, 7.851], [-6.254, 4.488, 7.851], [-3.127, 4.488, 7.851], [-12.507, 4.488, 7.851], [-7.817, 2.136, 9.018], [-4.69, 2.136, 9.018], [-1.563, 2.136, 9.018], [-10.944, 2.136, 9.018], [-9.381, 0.628, 9.327], [-6.254, 0.628, 9.327], [-3.127, 0.628, 9.327], [0.0, 0.628, 9.327], [-7.817, 6.48, 9.661], [-4.693, 6.482, 9.637], [-1.563, 6.48, 9.652], [-10.941, 6.481, 9.639], [-9.38, 4.147, 10.806], [-6.25, 4.148, 10.803], [-3.104, 4.163, 10.82], [-12.521, 4.162, 10.823], [-7.815, 2.643, 11.11], [-4.683, 2.644, 11.077], [-1.56, 2.636, 11.106], [-10.947, 2.643, 11.081], [-9.372, 1.121, 11.487], [-6.257, 1.122, 11.487], [-3.128, 1.123, 11.462], [-12.504, 1.12, 11.464], [-7.81, 6.183, 12.794], [-4.706, 6.149, 12.664], [-1.554, 6.169, 12.842], [-10.918, 6.149, 12.676], [-9.373, 4.657, 12.954], [-6.248, 4.66, 12.96], [-3.118, 4.7, 13.015], [-12.5, 4.697, 13.019], [-7.808, 3.185, 13.196], [-4.66, 3.152, 13.145], [-1.557, 3.124, 13.212], [-10.963, 3.138, 13.154], [-1.538, 9.248, 15.288], [-12.052, 8.146, 14.25], [-5.728, 9.329, 15.054], [-3.58, 8.136, 14.248], [-1.584, 6.966, 15.201], [-12.047, 5.634, 14.928], [-9.861, 9.311, 15.046], [-7.803, 8.142, 14.686], [-5.695, 6.976, 14.921], [-3.58, 5.624, 14.913], [-1.556, 11.83, 15.305], [-12.052, 10.507, 15.287], [-9.915, 6.978, 14.928], [-7.814, 5.747, 15.236], [-5.806, 11.856, 14.995], [-3.564, 10.482, 15.27], [-9.804, 11.863, 14.977], [-7.815, 10.513, 15.477], [-2.196, 10.573, 17.228], [-12.628, 9.318, 17.197], [-6.331, 10.586, 17.186], [-4.314, 9.321, 17.142], [-2.252, 8.115, 17.207], [-12.626, 6.905, 17.065], [-10.524, 10.587, 17.11], [-8.5, 9.3, 17.222], [-6.412, 8.122, 17.082], [-4.3, 6.91, 16.979], [-2.237, 5.714, 17.185], [-12.622, 11.828, 17.191], [-10.58, 8.127, 17.083], [-8.488, 6.934, 17.123], [-6.369, 5.709, 17.121], [-4.3, 11.828, 17.1], [-10.559, 5.703, 17.023], [-8.48, 11.849, 17.217], [-2.899, 11.807, 19.154], [-0.814, 10.582, 19.154], [-7.068, 11.807, 19.154], [-4.984, 10.582, 19.154], [-2.899, 9.356, 19.154], [-0.814, 8.131, 19.154], [-11.237, 11.807, 19.154], [-9.153, 10.582, 19.154], [-7.068, 9.356, 19.154], [-4.984, 8.131, 19.154], [-2.899, 6.906, 19.154], [-0.814, 5.68, 19.154], [-11.237, 9.356, 19.154], [-9.153, 8.131, 19.154], [-7.068, 6.906, 19.154], [-4.984, 5.68, 19.154], [-11.237, 6.906, 19.154], [-9.153, 5.68, 19.154], [-1.509, 9.356, 21.155], [-11.932, 8.131, 21.155], [-5.678, 9.356, 21.155], [-3.594, 8.131, 21.155], [-1.509, 6.906, 21.155], [-11.932, 5.68, 21.155], [-9.848, 9.356, 21.155], [-7.763, 8.131, 21.155], [-5.678, 6.906, 21.155], [-3.594, 5.68, 21.155], [-1.509, 11.807, 21.155], [-11.932, 10.582, 21.155], [-9.848, 6.906, 21.155], [-7.763, 5.68, 21.155], [-5.678, 11.807, 21.155], [-3.594, 10.582, 21.155], [-9.848, 11.807, 21.155], [-7.763, 10.582, 21.155]]}, "notes_on_the_results": {"warnings": ["Some of the ceramic's atoms have moments in the joined cell, so its bare slab was relaxed with spin too, from those moments. That lowered it by 0.03 J/m², with moments that ended at up to 0.17 μB. The work to part allows for this, though only roughly, since the two cells' moments needn't be arranged alike. The ceramic's surface energy doesn't.", "By PET-MAD's energies of known phases, these two would react, by 0.18 eV an atom. This is their contact before any new phase has grown."]}, "run_times": ["search of a film's placings with PET-MAD (132 atoms): 139 s on 16 vCPUs (AMD EPYC).", "r²SCAN+rVV10 relaxation of a slab (132 atoms): 904 s on 60 vCPUs (Intel Xeon).", "r²SCAN+rVV10 relaxation of a slab, 5 runs (60 to 72 atoms): 32 to 4,935 s each on 16 vCPUs (AMD EPYC, Intel Xeon)."]}